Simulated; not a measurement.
{"formula": "K5OBrCl2", "space_group": "Immm", "property": "effective masses", "method": {"name": "r²SCAN+rVV10 without spin–orbit coupling or phonons, as the bare bands' conductivity masses, averaged over each edge's carriers at 300 K", "program": "The DFT code and BoltzTraP2 26.3.1", "known_error": "In our tests against HSE06 with spin–orbit coupling, r²SCAN's mean masses were 8% off for the electrons of 12 semiconductors and 13% off for the holes of nine, which were mostly too light."}, "notes": ["A carrier's mass is the harmonic mean over directions.", "The distance to the next band is the least at one k-point, among the states within 0.1 eV of the edge.", "Values are capped at 50 mₑ. A heavier mass is only rough, and the interpolation's noise can make it far too light.", "The remaining notes are on the crystal's structure and ground state.", "The gap in r²SCAN+rVV10 is typically 20 to 30% too narrow, by our tests."], "values": {"electron_mass_mₑ": 0.46, "electron_masses_by_direction_mₑ": {"along a": 0.42, "along b": 0.47, "along c": 0.49}, "electron_density_of_states_mass_mₑ": 0.45, "effective_density_of_conduction_states_at_300_K_per_cm3": 7.6e+18, "conduction_bottom_at": "Γ", "distance_to_the_next_conduction_band_eV": 1.82, "hole_mass_mₑ": 1.8, "hole_masses_by_direction_mₑ": {"along a": 0.6, "along c": "over 50", "along b": "over 50"}, "hole_density_of_states_mass_mₑ": 6.9, "effective_density_of_valence_states_at_300_K_per_cm3": 4.5e+20, "valence_top_at": "Γ", "distance_to_the_next_valence_band_eV": 0.5}, "structure": {"cell": {"a": 4.975, "b": 7.226, "c": 14.91}, "sites": [["K", "2a", 0, 0, 0], ["K", "8l", 0, 0.2607, 0.3747], ["O", "2b", 0, 0.5, 0.5], ["Br", "2d", 0.5, 0, 0.5], ["Cl", "4i", 0, 0, 0.2085]], "relaxed_in": "r²SCAN+rVV10", "starting_structure": "a calculated one from the Alexandria database"}, "ground_state": {"method": "r²SCAN+rVV10", "program": "dft", "energy_above_hull_meV_per_atom": 21, "magnetic_order": "none"}, "notes_on_the_results": {"notes": ["Holes, whose edge lies at Γ: 0.60 mₑ along a, 270 along c and 570 along b, with a harmonic mean of 1.80. Their density-of-states mass, with all bands and valleys, is 6.88 mₑ. At the edge's own wavevector, the next band lies 0.59 eV lower. Among the states within 0.1 eV of the edge, that vertical distance falls to about 0.50 eV."]}, "run_times": {"this_property": ["r²SCAN+rVV10 single point with band energies, 2 runs (9 atoms, 48 k-points): 11 s (bands at 29 k-points) and 12 s (bands at 42 k-points) on 4 vCPUs (Intel Xeon).", "r²SCAN+rVV10 single point with band energies, 4 runs (9 atoms, 48 k-points): from 9 s (bands at 133 k-points) to 18 s (bands at 320 k-points) on 16 vCPUs (Intel Xeon), summing to 51 s.", "BoltzTraP2, band interpolation and Boltzmann transport (9 atoms, 2 bands, 428 irreducible k-points): 10 s on 4 vCPUs (Intel Xeon).", "Together these used 16 vCPU-minutes."]}}